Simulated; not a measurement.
{"formula": "WB", "space_group": "I4_1/amd", "property": "dilute substitutional solute", "of": {"solute": "Si"}, "method": {"name": "r²SCAN supercell, relaxed in a fixed cell and corrected for its strain", "program": "dft", "known_error": "In pure non-magnetic metals, plain r²SCAN missed 22 measured heats of solution by 0.13 eV on average and up to 0.5, 32 changes of volume by 0.6 Å³ and up to 3.8, with transition metals' the worst, and 18 bindings with a vacancy by 0.07 eV and up to 0.2, and all three heats at saturation were 0.3 to 0.7 eV too high; no compound was checked."}, "notes": ["One atom of Si took the place of one of B or W in a supercell of 72 atoms that repeats every 9.4 Å, and the atoms were relaxed in the fixed cell. Each of two unlike sites was calculated.", "No site between the atoms was calculated. Each relaxation kept its starting symmetry, so a lower form with less would have been missed. Zero-point motion and the entropy of vibrations are left out.", "The values leave out spin–orbit coupling."], "caution": "Some of these results are doubtful; see the notes after them.", "values": {"replaces": "B", "heat_of_solution_from_its_element_eV": 1.63, "chemical_potential_of_the_replaced_atom_for_that_heat_from_its_element_eV": -0.72, "heat_of_solution_at_saturation_eV": 2.1, "change_of_volume_Å3_per_solute_atom": 7.5}, "structure": {"origin_choice": 2, "cell": {"a": 3.129, "c": 16.891}, "sites": [["W", "8e", 0, 0.25, 0.0719], ["B", "8e", 0, 0.25, 0.2188]], "relaxed_in": "r²SCAN", "starting_structure": "a measured one from the Crystallography Open Database"}, "ground_state": {"method": "r²SCAN", "program": "dft", "energy_above_hull_meV_per_atom": 0, "magnetic_order": "none"}, "notes_on_the_results": {"notes": ["Its heat of solution on B is 1.63 eV, counted from Si (space group Fd-3m). That is for the growth of the host that favours the solute most, with a chemical potential, counted from the element at 0 K, of −0.72 eV for B, in equilibrium with solid W₂B from the Materials Project. It would be 2.67 eV on W, in the growth that favours each. So those differences aren't site preferences. In a growth in which the host is poorest in B, the Si prefers the site of B to that of W by 1.41 eV. In a growth in which the host is poorest in W, the Si prefers the site of B to that of W by 0.67 eV. At saturation the heat on B is 2.10 eV, with chemical potentials, counted from the elements at 0 K, of −0.43 eV for Si and −0.68 eV for B, in equilibrium with solid WSi₂ from the Materials Project and solid W₅SiB₂ (structure by analogy). That heat depends on how stable solid W₅SiB₂ really is, for which only a predicted structure was used. The higher that is, the less dissolves.", "Relaxing moves the nearest atoms: 2 B by 0.10 Å outwards on average. By the cell's stress and the host's bulk modulus, each atom of Si would swell the crystal by 7.5 Å³, or 73% of a mean atom's volume. For the fixed cell's strain, 0.06 eV has been taken off its energy there. For so large a misfit, larger cells changed the heats by up to 0.2 eV in our tests. No moment was put on the solute."]}, "run_times": {"this_property": ["Choice of a supercell: 2 s on 16 vCPUs (Intel Xeon).", "r²SCAN single point, 7 runs: from 26 s (8 atoms, 1,800 k-points) to 3.3 min (72 atoms, 200 k-points) on 16 vCPUs (AMD EPYC), summing to 9.8 min.", "r²SCAN relaxation in a fixed cell, 4 runs (72 atoms, 3×3×3 k-mesh): from 48 s to 1.7 min (both of those: 4 steps) on 16 vCPUs, summing to 4.7 min.", "Together these used 3.9 vCPU-hours.", "Its runs, timed or not, include those on the perfect crystal, but not any shared ones behind its elements' energies and its competing phases."]}}